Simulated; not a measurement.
{"formula": "Pb2CdSnCl8", "space_group": "P2/m", "property": "Bader charges", "method": {"name": "r²SCAN+rVV10, with Bader's analysis of the density", "program": "our DFT code", "known_error": "In our tests on over 100 crystals, our DFT code's and VASP's mean charges of an element differed by 0.01 e in the median, and by about 0.3 e at most, in perchlorates, where our DFT code's match a calculation with all the electrons."}, "notes": ["A Bader charge is not an oxidation state: in a salt it's usually smaller, and in an alloy it also counts how the atoms share the space.", "Our own script averages the atoms' charges, and gives any maximum of the density on a bond between two like atoms of a non-metal or metalloid to those atoms.", "The values leave out spin–orbit coupling.", "The remaining notes are on the crystal's structure and ground state.", "Without spin–orbit coupling, the gap in r²SCAN+rVV10 of a halide of Tl or Pb is typically about 10% too narrow.", "With spin–orbit coupling a gap in r²SCAN+rVV10 is usually too narrow, so it needn't be nearer the real one than the gap without."], "structure": {"cell": {"a": 6.349, "b": 8.446, "c": 6.558, "beta": 89.97}, "sites": [["Pb", "2i", 0, 0.2418, 0], ["Cd", "1g", 0.5, 0, 0.5], ["Sn", "1h", 0.5, 0.5, 0.5], ["Cl", "2m", 0.2707, 0, 0.835], ["Cl", "2n", 0.2529, 0.5, 0.8543], ["Cl", "4o", 0.2628, 0.2335, 0.3602]], "relaxed_in": "r²SCAN+rVV10", "starting_structure": "a calculated one from the Alexandria database"}, "values": {"mean_charges_e": {"Pb": 1.35, "Cd": 1.25, "Sn": 1.37, "Cl": -0.67}, "mean_basin_volumes_Å3": {"Pb": 24.1, "Cd": 16.1, "Sn": 22.8, "Cl": 32.5}}, "ground_state": {"method": "r²SCAN+rVV10", "program": "our DFT code", "energy_above_hull_meV_per_atom": 68, "magnetic_order": "none"}, "run_times": {"this_property": ["Our DFT code, r²SCAN+rVV10 single point with Bader charges (12 atoms, 108 k-points): 18 s on 16 vCPUs (Intel Xeon)."]}}